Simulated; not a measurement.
{"formula": "RbMnH3", "space_group": "P6_3/mmc", "property": "Bader charges", "method": {"name": "r²SCAN, with Bader's analysis of the density", "program": "our DFT code", "known_error": "In our tests on over 100 crystals, our DFT code's and VASP's mean charges of an element differed by 0.01 e in the median, and by about 0.3 e at most, in perchlorates, where our DFT code's match a calculation with all the electrons."}, "notes": ["A Bader charge is not an oxidation state: in a salt it's usually smaller, and in an alloy it also counts how the atoms share the space.", "Our own script averages the atoms' charges, and gives any maximum of the density on a bond between two like atoms of a non-metal or metalloid to those atoms.", "The remaining notes are on the crystal's structure and ground state.", "r²SCAN can choose the wrong magnetic order, or give one to a crystal that really has none."], "caution": "The crystal's structure or ground state is in some doubt; see the notes after the results.", "structure": {"cell": {"a": 6.076, "c": 5.124}, "sites": [["Rb", "2c", "1/3", "2/3", 0.25], ["Mn", "2a", 0, 0, 0], ["H", "6h", 0.8648, 0.7296, 0.25]], "relaxed_in": "r²SCAN", "starting_structure": "a calculated one, made by putting other elements into a structure from the Materials Project or the Crystallography Open Database and relaxing it with the learned potential PET-OMat"}, "values": {"mean_charges_e": {"Rb": 0.8, "Mn": 1.05, "H": -0.62}, "mean_basin_volumes_Å3": {"Rb": 29.6, "Mn": 13.0, "H": 13.1}}, "ground_state": {"method": "r²SCAN", "program": "our DFT code", "energy_above_hull_meV_per_atom": 21, "magnetic_order": "antiferromagnetic"}, "notes_on_the_results": {"notes": ["The remaining notes are on the crystal's structure and ground state.", "Against the structure on which the magnetic orders were first compared, the lowest one's relaxation strains the crystal by up to 3.1% and shifts atoms by up to 0.07 Å.", "Without a U, the gap in r²SCAN of a compound with moments on an open d shell can be several times too narrow."]}, "run_times": {"this_property": ["Our DFT code, r²SCAN single point with Bader charges (20 atoms, 120 k-points, spin-polarised): 20 s on 16 vCPUs (Intel Xeon)."]}}